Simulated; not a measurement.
{"formula": "MgAg6Al6", "space_group": "P6/mmm", "property": "orbital make-up of the electronic states", "method": {"name": "r²SCAN, with Löwdin's projections of the states", "program": "our DFT code", "known_error": "In our tests on 61 crystals, our DFT code and VASP agreed within 0.05 eV on a centre and 1 point on a share nine times in ten, but another choice of orbitals often changes a share by 10 to 60% of itself, and typically moves a centre by 0.1 eV, or by 0.3 for an early metal's d and 0.7 for a metal's p."}, "notes": ["Our DFT code projects the states on free atoms' orbitals, made orthogonal by Löwdin's method, and our own script averages over energy, so counts and shares are approximate.", "A shell's centre is the mean energy of the middle 80% of its filled states, over all its element's atoms, and its marks are the means around their 10% and 90% points. Its count includes its share of the bonds, so a formally empty shell has one too.", "Energies are from the Fermi level, and states are counted down to −12 eV, or −17 for Al 3p. A shell may have gaps between its marks, so its centre is a mean and needn't be a level. Weight in a distant band can pull a mark far out, and the centre too.", "Densities of states are of both spins, and are converged to about 5%, except beside narrow peaks and in dips. Those at the Fermi level are averaged over about 0.1 eV, so beside a steep edge they take in its tail."], "caution": "Some of these results are doubtful; see the notes after them.", "structure": {"cell": {"a": 5.342, "c": 9.04}, "sites": [["Mg", "1a", 0, 0, 0], ["Ag", "2c", "1/3", "2/3", 0], ["Ag", "2d", "1/3", "2/3", 0.5], ["Ag", "2e", 0, 0, 0.3285], ["Al", "6i", 0.5, 0, 0.2453]], "relaxed_in": "r²SCAN", "starting_structure": "a calculated one from the Alexandria database"}, "values": {"filled_shells": {"Ag 4d": {"electrons_per_atom": 9.8, "centre_eV": -5.86, "lower_mark_eV": -6.8, "upper_mark_eV": -4.7}, "Al 3p": {"electrons_per_atom": 2.7, "centre_eV": -4.2, "lower_mark_eV": -8.2, "upper_mark_eV": -1.0}}, "states_at_the_fermi_level_per_eV_per_atom": 0.21, "mean_states_per_eV_per_atom_in_ranges_from_the_fermi_level": {"−1.5 to 0 eV": 0.25, "−0.3 to 0 eV": 0.2, "0 to 0.3 eV": 0.24, "0 to 1.5 eV": 0.34}, "shares_at_the_fermi_level_percent": {"Al 3p": 49, "Ag 4d": 10, "the rest": 41}, "states_at_the_fermi_level_per_eV_per_atom_of_its_element": {"Ag 4d": 0.043, "Al 3p": 0.22}}, "ground_state": {"method": "r²SCAN", "program": "our DFT code", "energy_above_hull_meV_per_atom": 59, "magnetic_order": "none"}, "notes_on_the_results": {"notes": ["Within 1.5 eV of the Fermi level the density of states, per eV and atom and averaged over about 0.1 eV, is highest (0.42) at +1.10 eV. Within 1.5 eV of the Fermi level it is lowest (0.20) at −0.25 eV.", "The rest of the states lies in shells that aren't named, such as most elements' outer s, or in no orbital, as between the atoms. At the Fermi level it is so large that the named shells are a poor description. Most metals' empty p shells aren't projected on, so their neighbours' counts and shares take in part of that weight."]}, "run_times": {"this_property": ["Our DFT code, r²SCAN single point with density of states (13 atoms, 256 k-points, 1,568-point k-mesh for the density of states): 15 s on 16 vCPUs (AMD EPYC)."]}}